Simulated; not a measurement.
{"material": "amorphous SiO₂/largely crystalline HfO₂ with an oxide layer of 50% B and 50% Y", "family": "dipole layers between amorphous silica and largely crystalline hafnia", "design": {"dopant": "B", "codopant": "Y", "share": 50}, "added_cations_1e14_per_cm2": {"B": 3.63, "Y": 3.63}, "method": "Learned potentials made this structure. NEP89 quenched the two films, and PET-MAD relaxed them, and then, with every mass set to 25 u, melted the middle of the stack at 5000 K, held it at 3200 K for 4.5 ps, cooled it to 1400 K in 9 ps and then to 100 K, and relaxed it. r²SCAN at 500 eV (PAW, Γ point, dipole correction) then relaxed it for up to 12 steps, towards 0.12 eV/Å. Atoms tagged 0 stayed where the potentials put them, and those tagged 2 moved as one body. The undoped stacks' and crystalline oxides' values were calculated beforehand in the DFT code, with the same PAW files. A threshold shift is the vacuum step of a blank, which is the same stack with a layer of HfO₂, less this stack's.", "check_against_measurements": "This method missed its check: for six elements, differences between mean shifts were 0.32 V off, where 0.25 was allowed and predicting no change gives 0.44. That supports a large change's direction, and not its size. The other quantities are unchecked. No measured shift was compared for B. Measured with Y alone, in other stacks: −0.14 V for 0.1 nm of its oxide, and −0.22 V for 0.7 nm (Zheng et al., IEEE Transactions on Electron Devices, 2022).", "limits": "There is no silicon channel, gate metal or fixed charge, and the layer was put at the interface by hand. The potentials have no explicit long-range electrostatics. PET-MAD's energies favour large dipoles more than r²SCAN's do, so it probably exaggerates differences between layers. The slab's free faces can set its gap. The melt's height is fixed by an assumed volume for each oxide, which the added thickness mostly repeats.", "note": "This is one small glass. Its step scatters from glass to glass by 0.6 to 1.2 V, depending on the layer, so only the mean of many is a prediction. A state's shares are as the DFT code divides it among the atoms, and another division would give other shares.", "zero_of_the_shifts": "The blank only adds HfO₂ to HfO₂, which should shift nothing, yet its vacuum step lies 0.26 ± 0.05 V from that of the stack with no layer, for an unknown cause. So the zero of these shifts is unsure by about that much, and those from the blank were mostly more negative than the measured ones. This layer's mean shift is negative from the blank and positive from the stack with no layer, so the calculation doesn't show which way it moves a threshold.", "threshold_shift_of_all_cells_V": {"mean": -0.194, "standard_error": 0.08, "cells": 128, "mean_from_the_stack_with_no_layer": 0.071}, "r2SCAN": {"vacuum_step_hafnia_less_silica_eV": -2.546, "slab_gap_eV": 3.503, "highest_filled_state_shares": {"O": 0.96, "Si": 0.03, "Hf": 0.0, "B": 0.0, "Y": 0.01}, "lowest_empty_state_shares": {"O": 0.43, "Si": 0.0, "Hf": 0.57, "B": 0.0, "Y": 0.0}, "threshold_shift_V": 1.443, "largest_force_left_eV_per_angstrom": 0.091, "dopants": {"B": {"effective_coordination_number": 2.94, "oxygen_bond_angstrom": 1.372, "share_of_its_oxygens_on_Si": 0.18, "share_of_its_oxygens_on_Hf": 0.45}, "Y": {"effective_coordination_number": 5.31, "oxygen_bond_angstrom": 2.283, "share_of_its_oxygens_on_Si": 0.28, "share_of_its_oxygens_on_Hf": 0.56}}, "Si_O_Si_bridges": 43, "oxygens_on_one_Si": 10, "O_O_bonds": 0}, "structure_from_the_learned_potentials": {"cell_angstrom": [10.5, 10.5, 29.0], "elements": "O Si O Si O O Si Si O Si O Si O O O O Si O O O O Si Si O O O Si O O O O O Si O O O O Si O O O O Si O O Si Si Si O O O Si O O Si O O O O O O Si Si O O O O O Si Si Si Si O O O O O Hf O Hf O Hf O O O O Hf O O O Hf O O O Hf Hf O O O O O Hf O O O Hf O O O O O Hf Hf Hf Hf Hf Hf O O Hf O O O O Hf Hf O Hf O O Hf O Hf O O O O Hf Hf Hf O O O O B Y B O O Y O Y Y O O B O B O O O O O O", "tags": "11000111100000111010100001100110101010001001010000001100100111111111110012121112111122121221121111122122122212211212212221221212222211112212121111111111111111111111", "positions_angstrom": [[2.695, 9.626, 13.146], [7.057, 3.886, 11.012], [5.775, 4.204, 5.64], [0.482, 7.724, 6.283], [7.397, 4.171, 7.65], [2.419, 3.87, 10.111], [5.474, 10.127, 11.152], [4.626, 7.378, 11.681], [7.483, 5.096, 10.03], [7.151, 4.893, 6.203], [1.87, 5.605, 8.519], [2.647, 4.184, 8.529], [4.549, 8.046, 6.541], [10.038, 4.964, 7.515], [6.942, 2.709, 9.816], [8.19, 3.816, 12.172], [6.705, 6.441, 9.711], [0.224, 9.252, 5.739], [7.84, 7.582, 9.572], [6.677, 8.81, 7.654], [4.963, 1.607, 15.005], [1.114, 0.074, 6.192], [10.056, 5.0, 5.884], [2.691, 8.866, 8.444], [0.391, 0.531, 7.56], [0.18, 3.118, 11.172], [1.074, 4.455, 10.932], [0.072, 7.45, 7.859], [1.223, 1.496, 5.41], [0.064, 5.516, 10.095], [0.914, 0.748, 12.07], [8.544, 4.627, 5.379], [2.971, 9.004, 10.0], [0.797, 4.043, 5.403], [4.497, 7.298, 16.485], [3.434, 2.932, 5.694], [6.714, 9.936, 10.08], [5.918, 7.465, 7.172], [4.088, 4.281, 7.794], [10.306, 6.548, 5.401], [4.14, 6.325, 12.802], [8.363, 1.619, 7.745], [0.286, 5.98, 8.539], [5.768, 4.251, 11.987], [2.669, 10.062, 6.245], [8.85, 2.969, 13.393], [9.507, 0.617, 8.367], [7.537, 9.067, 9.0], [5.611, 6.534, 8.464], [2.092, 7.518, 6.231], [8.942, 9.605, 8.472], [4.738, 3.371, 6.597], [5.826, 0.787, 12.176], [9.782, 1.052, 9.917], [7.131, 2.637, 8.134], [1.788, 3.089, 7.657], [9.084, 1.535, 12.554], [5.706, 2.26, 7.368], [6.842, 6.506, 6.235], [10.104, 3.605, 14.166], [4.077, 10.179, 10.283], [1.342, 9.714, 12.267], [5.259, 5.192, 13.244], [5.896, 6.666, 11.052], [1.505, 5.073, 12.33], [3.5, 7.585, 10.564], [5.259, 8.804, 12.107], [1.561, 9.223, 10.742], [4.701, 3.168, 15.46], [10.238, 1.597, 11.366], [1.808, 2.898, 6.019], [3.081, 8.616, 6.879], [8.786, 10.425, 20.011], [1.866, 8.951, 23.617], [7.413, 1.122, 18.199], [5.366, 8.949, 23.613], [5.384, 5.235, 20.047], [4.203, 9.056, 17.821], [5.375, 7.642, 19.195], [3.617, 2.552, 23.179], [1.878, 5.261, 19.974], [1.958, 1.974, 16.849], [3.364, 3.267, 16.331], [0.164, 8.934, 18.713], [3.619, 4.021, 21.788], [7.118, 4.02, 21.797], [7.262, 2.483, 19.585], [1.875, 6.508, 23.561], [2.87, 9.212, 16.212], [0.116, 4.024, 21.8], [7.115, 2.547, 23.184], [2.115, 1.186, 15.091], [3.902, 5.409, 17.755], [8.865, 6.507, 23.568], [3.672, 6.307, 19.486], [0.448, 4.122, 18.85], [0.418, 7.01, 14.678], [7.234, 4.106, 18.287], [1.964, 2.632, 18.984], [1.87, 3.7, 23.609], [7.12, 1.295, 21.597], [0.126, 0.464, 19.321], [3.624, 6.549, 21.603], [0.108, 1.298, 21.602], [6.766, 6.01, 17.122], [5.369, 5.138, 22.085], [0.114, 9.27, 21.803], [7.119, 6.548, 21.606], [0.216, 0.894, 17.396], [3.615, 9.269, 21.796], [8.864, 3.698, 23.617], [6.25, 7.651, 15.496], [3.63, 1.525, 19.541], [3.617, 7.8, 23.19], [3.54, 10.368, 14.741], [0.116, 7.803, 23.196], [8.866, 5.139, 22.093], [1.964, 0.132, 20.027], [5.367, 1.255, 23.549], [7.116, 7.8, 23.193], [3.615, 1.294, 21.597], [7.832, 2.531, 14.604], [7.118, 9.267, 21.799], [5.368, 6.505, 23.562], [10.033, 7.269, 19.636], [0.114, 2.551, 23.187], [5.318, 2.541, 19.622], [5.367, 10.383, 22.08], [0.118, 6.55, 21.611], [8.864, 8.95, 23.621], [1.864, 10.386, 22.086], [5.364, 3.697, 23.61], [6.946, 6.212, 19.26], [3.516, 0.636, 17.753], [8.884, 5.462, 19.976], [8.133, 7.904, 19.246], [1.864, 1.259, 23.554], [8.864, 10.387, 22.087], [7.017, 9.681, 19.034], [1.869, 5.14, 22.087], [9.5, 2.685, 19.177], [8.862, 1.256, 23.56], [2.459, 6.152, 16.008], [5.239, 10.301, 19.794], [6.591, 4.633, 17.156], [1.286, 4.984, 14.382], [0.146, 8.242, 14.247], [8.112, 8.351, 15.285], [0.493, 3.525, 16.936], [8.999, 2.083, 16.616], [5.425, 9.373, 14.758], [6.763, 0.641, 14.086], [1.169, 7.856, 16.82], [0.168, 6.183, 18.144], [2.768, 7.881, 18.595], [8.942, 9.407, 15.45], [10.326, 9.158, 15.314], [3.614, 6.22, 16.704], [5.974, 3.796, 16.294], [6.247, 6.12, 14.178], [0.232, 8.753, 12.986], [4.424, 4.151, 14.19], [8.492, 0.169, 15.616], [6.222, 9.172, 17.305]]}, "structure_after_r2SCAN": {"cell_angstrom": [10.5, 10.5, 29.0], "elements": "O Si O Si O O Si Si O Si O Si O O O O Si O O O O Si Si O O O Si O O O O O Si O O O O Si O O O O Si O O Si Si Si O O O Si O O Si O O O O O O Si Si O O O O O Si Si Si Si O O O O O Hf O Hf O Hf O O O O Hf O O O Hf O O O Hf Hf O O O O O Hf O O O Hf O O O O O Hf Hf Hf Hf Hf Hf O O Hf O O O O Hf Hf O Hf O O Hf O Hf O O O O Hf Hf Hf O O O O B Y B O O Y O Y Y O O B O B O O O O O O", "tags": "11000111100000111010100001100110101010001001010000001100100111111111110012121112111122121221121111122122122212211212212221221212222211112212121111111111111111111111", "positions_angstrom": [[2.446, 9.334, 13.041], [6.946, 3.876, 10.927], [5.775, 4.204, 5.64], [0.482, 7.724, 6.283], [7.397, 4.171, 7.65], [2.372, 3.839, 10.108], [5.416, 10.208, 11.075], [4.623, 7.467, 11.676], [7.448, 5.11, 10.025], [7.151, 4.893, 6.203], [1.87, 5.605, 8.519], [2.647, 4.184, 8.529], [4.549, 8.046, 6.541], [10.038, 4.964, 7.515], [6.906, 2.685, 9.783], [7.989, 3.777, 12.169], [6.696, 6.471, 9.716], [0.224, 9.252, 5.739], [7.854, 7.586, 9.567], [6.677, 8.81, 7.654], [4.476, 1.394, 14.753], [1.114, 0.074, 6.192], [10.056, 5.0, 5.884], [2.691, 8.866, 8.444], [0.391, 0.531, 7.56], [0.146, 3.021, 11.249], [1.02, 4.373, 10.943], [0.072, 7.45, 7.859], [1.223, 1.496, 5.41], [0.048, 5.448, 10.086], [0.665, 0.539, 12.134], [8.544, 4.627, 5.379], [2.904, 9.046, 9.99], [0.797, 4.043, 5.403], [4.177, 7.02, 16.271], [3.434, 2.932, 5.694], [6.654, 9.934, 10.036], [5.918, 7.465, 7.172], [4.088, 4.281, 7.794], [10.306, 6.548, 5.401], [4.086, 6.38, 12.739], [8.363, 1.619, 7.745], [0.286, 5.98, 8.539], [5.575, 4.269, 11.728], [2.669, 10.062, 6.245], [8.458, 2.75, 13.314], [9.507, 0.617, 8.367], [7.537, 9.067, 9.0], [5.611, 6.534, 8.464], [2.092, 7.518, 6.231], [8.942, 9.605, 8.472], [4.738, 3.371, 6.597], [5.782, 0.892, 12.058], [9.767, 1.039, 9.898], [7.131, 2.637, 8.134], [1.788, 3.089, 7.657], [8.854, 1.434, 12.416], [5.706, 2.26, 7.368], [6.842, 6.506, 6.235], [9.651, 3.237, 14.311], [3.978, 10.246, 10.291], [1.097, 9.493, 12.163], [5.087, 5.102, 13.053], [5.921, 6.787, 11.065], [1.399, 4.924, 12.392], [3.499, 7.666, 10.569], [5.234, 8.919, 12.122], [1.427, 9.183, 10.618], [4.238, 2.986, 15.088], [10.127, 1.516, 11.379], [1.808, 2.898, 6.019], [3.081, 8.616, 6.879], [8.482, 10.084, 19.762], [1.524, 8.6, 23.344], [7.024, 0.779, 18.009], [5.024, 8.598, 23.34], [5.07, 4.87, 19.772], [3.896, 8.727, 17.61], [5.033, 7.267, 18.964], [3.275, 2.201, 22.906], [1.538, 4.946, 19.727], [1.629, 1.766, 16.638], [2.754, 3.175, 15.712], [-0.196, 8.661, 18.445], [3.277, 3.67, 21.515], [6.776, 3.669, 21.524], [6.916, 2.204, 19.296], [1.533, 6.157, 23.288], [2.481, 8.932, 16.115], [-0.226, 3.673, 21.527], [6.774, 2.196, 22.91], [1.619, 0.85, 14.951], [3.537, 5.087, 17.475], [8.524, 6.156, 23.295], [3.347, 5.959, 19.219], [0.049, 3.879, 18.678], [0.001, 6.693, 14.501], [6.911, 3.744, 17.926], [1.634, 2.371, 18.776], [1.528, 3.349, 23.336], [6.778, 0.944, 21.324], [-0.225, 0.234, 19.053], [3.283, 6.198, 21.33], [-0.233, 0.947, 21.329], [6.413, 5.703, 16.874], [5.027, 4.788, 21.812], [-0.228, 8.919, 21.53], [6.777, 6.197, 21.333], [-0.093, 0.701, 17.154], [3.273, 8.918, 21.523], [8.522, 3.348, 23.344], [5.964, 7.427, 15.335], [3.274, 1.226, 19.274], [3.276, 7.45, 22.916], [3.132, 10.134, 14.668], [-0.226, 7.452, 22.923], [8.524, 4.788, 21.82], [1.62, -0.173, 19.74], [5.026, 0.904, 23.276], [6.774, 7.449, 22.92], [3.273, 0.944, 21.324], [7.34, 2.293, 14.413], [6.776, 8.916, 21.525], [5.026, 6.154, 23.289], [9.696, 7.024, 19.395], [-0.227, 2.2, 22.914], [4.976, 2.201, 19.42], [5.025, 10.032, 21.807], [-0.224, 6.199, 21.338], [8.522, 8.6, 23.348], [1.523, 10.036, 21.812], [5.022, 3.346, 23.336], [6.611, 5.892, 18.994], [3.226, 0.486, 17.42], [8.576, 5.099, 19.692], [7.794, 7.576, 19.02], [1.523, 0.908, 23.28], [8.523, 10.036, 21.813], [6.704, 9.396, 18.826], [1.527, 4.789, 21.814], [9.167, 2.348, 18.973], [8.52, 0.906, 23.287], [2.103, 5.973, 15.802], [4.843, 9.931, 19.491], [6.177, 4.327, 16.872], [0.962, 4.646, 14.393], [-0.196, 7.917, 14.008], [7.682, 8.346, 14.802], [0.16, 3.344, 16.773], [8.78, 2.001, 16.229], [4.976, 9.151, 14.776], [6.36, 0.318, 14.013], [0.791, 7.621, 16.597], [-0.173, 5.934, 17.928], [2.466, 7.573, 18.398], [8.638, 9.276, 15.101], [9.977, 8.879, 15.045], [3.272, 5.967, 16.47], [5.416, 3.539, 16.095], [6.113, 5.861, 14.076], [0.003, 8.431, 12.76], [4.205, 3.985, 13.83], [8.282, 0.048, 15.35], [5.992, 8.762, 17.126]]}, "run_times": ["melt and quench of 2 cells with the learned potential PET-MAD, 64 runs (164 atoms): 2,114 to 5,485 s each on 4 vCPUs (AMD EPYC, Intel Xeon).", "r²SCAN relaxation, 128 runs (164 atoms): 118 to 1,173 s each on 16 vCPUs (AMD EPYC, Intel Xeon).", "HSE06 single point, 4 runs (164 atoms): 602 to 1,145 s each on 16 vCPUs (Intel Xeon)."]}